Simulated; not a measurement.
{"formula": "Li2FeGeO4", "space_group": "Pmn2_1", "property": "electric field gradients and quadrupole couplings", "method": {"name": "r²SCAN+U (U = 2.5 eV on Fe)", "program": "dft", "known_error": "In our tests on 74 crystals, none a known magnet or with a U, 83 quadrupole couplings lay typically 10% from the measured ones, but small ones can be far off, and in four salts with nearly degenerate d orbitals Fe's Mössbauer splittings were mostly 1.6 to 3 times too large."}, "notes": ["The gradients are for atoms at rest. Vzz is the tensor's principal value of largest size. A coupling is the size of eQVzz/h, for the isotope's tabulated quadrupole moment Q (Stone, IAEA, INDC(NDS)-0833, 2021). A site's number counts its element's sites in the structure's order.", "The gradients are those of the magnetic state, whose order, uneven filling of the orbitals or slight distortion can give a site a gradient or an asymmetry that the structure's symmetry forbids. Where it makes a site's atoms differ, the largest is given. An NQR line leaves out the hyperfine field of that order, which would split it.", "The remaining notes are on the crystal's structure and ground state.", "In our tests on oxides, the gap in r²SCAN with a U missed measured ones by 0.5 eV on average, and was about as often too wide as too narrow.", "r²SCAN+U can choose the wrong magnetic order, or give one to a crystal that really has none."], "caution": "Some of these results are doubtful; see the notes after them.", "values": {"sites": {"Li": {"Vzz_1e21_V_per_m2": 0.035, "asymmetry": 0.68, "Vzz_axis": "at 71° to its shortest bond (to O)", "isotope": "7Li", "quadrupole_coupling_size_MHz": 0.034, "highest_NQR_line_MHz": 0.018}, "Fe": {"Vzz_1e21_V_per_m2": 13.8, "asymmetry": 0.91}, "Ge": {"Vzz_1e21_V_per_m2": -0.61, "asymmetry": 0.98, "isotope": "73Ge", "quadrupole_coupling_size_MHz": 2.89, "highest_NQR_line_MHz": 0.442}, "O1": {"Vzz_1e21_V_per_m2": 7.73, "asymmetry": 0.45, "isotope": "17O", "quadrupole_coupling_size_MHz": 4.79, "highest_NQR_line_MHz": 1.38}, "O2": {"Vzz_1e21_V_per_m2": 8.06, "asymmetry": 0.45, "isotope": "17O", "quadrupole_coupling_size_MHz": 4.99, "highest_NQR_line_MHz": 1.44}, "O3": {"Vzz_1e21_V_per_m2": 8.48, "asymmetry": 0.37, "isotope": "17O", "quadrupole_coupling_size_MHz": 5.25, "highest_NQR_line_MHz": 1.53}}}, "structure": {"cell": {"a": 6.437, "b": 5.41, "c": 5.007}, "sites": [["Li", "4b", 0.2497, 0.1683, 0], ["Fe", "2a", 0, 0.6854, 0.007], ["Ge", "2a", 0, 0.3324, 0.4919], ["O", "2a", 0, 0.3258, 0.1403], ["O", "2a", 0, 0.644, 0.5958], ["O", "4b", 0.2243, 0.1787, 0.6073]], "relaxed_in": "r²SCAN+U (U = 2.5 eV on Fe)", "starting_structure": "a calculated one from the Materials Project"}, "ground_state": {"method": "r²SCAN+U", "program": "dft", "energy_above_hull_meV_per_atom": 0, "magnetic_order": "antiferromagnetic"}, "notes_on_the_results": {"notes": ["Where the asymmetry is near 1, Vzz's sign and axis say little.", "The remaining notes are on the crystal's structure and ground state.", "The lowest calculated mixture of competing phases rests on the fitted energy of Fe, with which that metal's compounds are usually off by 0.1 eV for each of its atoms, and seldom by over 0.3. Alloys and other metal-rich compounds of Fe are left out in r²SCAN+U, and one of them might lower the mixture.", "The electrons with a U may settle in several states, and this is the lowest that a search found in this cell."]}, "run_times": {"this_property": ["r²SCAN+U single point with electric field gradients (32 atoms, 120 k-points, spin-polarised): 66 s on 16 vCPUs (Intel Xeon)."]}}